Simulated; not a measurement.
{"formula": "Cs2LaGdS4", "space_group": "P-3m1", "property": "altermagnetism and spin splitting", "method": {"name": "r²SCAN+rVV10", "program": "dft", "known_error": "Its classing of a given order agreed with a second analysis for all 137 antiferromagnets in our tests, so it is as sure as the calculated order and structure."}, "notes": ["These values belong to the calculated collinear order, which may well not be the real one, and another order would have others.", "The remaining notes are on the crystal's structure and ground state.", "The gap in r²SCAN+rVV10 is typically 20 to 30% too narrow, by our tests.", "r²SCAN+rVV10 can choose the wrong magnetic order, or give one to a crystal that really has none."], "structure": {"cell": {"a": 4.204, "c": 16.055}, "sites": [["Cs", "2d", "1/3", "2/3", 0.254], ["La", "1a", 0, 0, 0], ["Gd", "1b", 0, 0, 0.5], ["S", "2d", "1/3", "2/3", 0.5896], ["S", "2d", "1/3", "2/3", 0.9022]], "relaxed_in": "r²SCAN+rVV10", "starting_structure": "a calculated one from the Open Quantum Materials Database"}, "values": {"is_altermagnet": false, "largest_spin_moment_within_a_sphere_μB": 6.98}, "ground_state": {"method": "r²SCAN+rVV10", "program": "dft", "energy_above_hull_meV_per_atom": 9, "magnetic_order": "antiferromagnetic"}, "notes_on_the_results": {"notes": ["In the calculated order, spins are opposed in 2/3 of the Gd–Gd pairs at 4.20 Å. The real crystal's pattern can be another.", "It isn't an altermagnet, since a translation takes one spin's atoms to the other's, which makes the two spins' bands the same at every k-point. None of the orders that were searched is one."]}}